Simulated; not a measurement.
{"formula": "Nd2RhSi3", "space_group": "P6/mmm", "property": "Bader charges", "method": {"name": "r²SCAN, with Bader's analysis of the density", "program": "our DFT code", "known_error": "In our tests on ten compounds of lanthanides with 4f in the core, our DFT code's charge on the lanthanide was 0.03 to 0.08 e higher than VASP's, and no other element's differed by more."}, "notes": ["Sites are numbered by element in the order of the structure's list, and are given only where an element's atoms differ by 0.05 e or more.", "A Bader charge is not an oxidation state: in a salt it's usually smaller, and in an alloy it also counts how the atoms share the space.", "Our own script averages the atoms' charges, and gives any maximum of the density on a bond between two like atoms of a non-metal or metalloid to those atoms.", "Electrons between the atoms, as in an electride, count as an atom's unless the density has a maximum there.", "The remaining notes are on the crystal's structure and ground state.", "Nd is calculated as trivalent, with its 4f electrons held in the core, so their moment and levels are left out. Its PAW file is pslibrary's, regenerated with an added f projector that was set by agreement with VASP."], "values": {"mean_charges_e": {"Nd": 1.57, "Rh": -1.37, "Si": -0.59}, "charges_of_unlike_sites_e": {"Nd1": 1.46, "Nd2": 1.6}, "mean_basin_volumes_Å3": {"Nd": 19.7, "Rh": 23.6, "Si": 20.3}}, "structure": {"cell": {"a": 8.221, "c": 4.237}, "sites": [["Nd", "1a", 0, 0, 0], ["Nd", "3f", 0.5, 0, 0], ["Rh", "2d", "1/3", "2/3", 0.5], ["Si", "6m", 0.1673, 0.3346, 0.5]], "relaxed_in": "r²SCAN", "starting_structure": "a calculated one from the Materials Project"}, "ground_state": {"method": "r²SCAN", "program": "our DFT code", "energy_above_hull_meV_per_atom": 0, "magnetic_order_without_4f_moments": "none"}, "notes_on_the_results": {"notes": ["The remaining notes are on the crystal's structure and ground state.", "The crystal's relaxation began in space group P6_3/mmc with 24 atoms in the primitive cell, and ended within 0.03 Å of the higher symmetry of space group P6/mmm."]}, "run_times": {"this_property": ["Our DFT code, r²SCAN single point with Bader charges (12 atoms, 432 k-points): 37 s on 4 vCPUs (AMD EPYC)."]}}